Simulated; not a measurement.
{"formula": "La2PdZn3Al4", "space_group": "P-4m2", "property": "orbital make-up of the electronic states", "method": {"name": "r²SCAN, with Löwdin's projections of the states", "program": "our DFT code", "known_error": "In our tests on 61 crystals, our DFT code and VASP agreed within 0.05 eV on a centre and 1 point on a share nine times in ten, but another choice of orbitals often changes a share by 10 to 60% of itself, and typically moves a centre by 0.1 eV, or by 0.3 for an early metal's d and 0.7 for a metal's p."}, "notes": ["Our DFT code projects the states on free atoms' orbitals, made orthogonal by Löwdin's method, and our own script averages over energy, so counts and shares are approximate.", "A shell's centre is the mean energy of the middle 80% of its filled states, over all its element's atoms, and its marks are the means around their 10% and 90% points. Its count includes its share of the bonds, so a formally empty shell has one too.", "In our tests against measurement (in arXiv:1505.05245 and arXiv:2007.11150), r²SCAN put the d states of Zn and Cd 1.6 to 3.2 eV too high.", "Energies are from the Fermi level, and states are counted down to −12 eV, or −17 for La 5d, Zn 3d and Al 3p. A shell may have gaps between its marks, so its centre is a mean and needn't be a level. Weight in a distant band can pull a mark far out, and the centre too.", "Densities of states are of both spins, and are converged to about 5%, except beside narrow peaks and in dips. Those at the Fermi level are averaged over about 0.1 eV, so beside a steep edge they take in its tail.", "The rest of the states lies in shells that aren't named, such as most elements' outer s, or in no orbital, as between the atoms. Most metals' empty p shells aren't projected on, so their neighbours' counts and shares take in part of that weight.", "The d shell of La is wide enough to take in part of the neighbours' states, so its weight in the filled states and at the Fermi level can be too high.", "The f shell of La is empty in the free atom, so its count is mixed in from other states, and its weight in the filled states and at the Fermi level depends much on the projection."], "values": {"filled_shells": {"La 5d": {"electrons_per_atom": 2.4, "centre_eV": -2.02, "lower_mark_eV": -6.1, "upper_mark_eV": -0.3}, "La 4f": {"electrons_per_atom": 0.1, "centre_eV": -1.59, "lower_mark_eV": -4.7, "upper_mark_eV": -0.2}, "Pd 4d": {"electrons_per_atom": 9.3, "centre_eV": -3.4, "lower_mark_eV": -4.5, "upper_mark_eV": -2.0}, "Zn 3d": {"electrons_per_atom": 9.9, "centre_eV": -7.51, "lower_mark_eV": -7.7, "upper_mark_eV": -7.3}, "Al 3p": {"electrons_per_atom": 2.6, "centre_eV": -2.63, "lower_mark_eV": -6.9, "upper_mark_eV": -0.5}}, "states_at_the_fermi_level_per_eV_per_atom": 0.41, "mean_states_per_eV_per_atom_in_ranges_from_the_fermi_level": {"−1.5 to 0 eV": 0.55, "−0.3 to 0 eV": 0.5, "0 to 0.3 eV": 0.38, "0 to 1.5 eV": 0.32}, "shares_at_the_fermi_level_percent": {"La 5d": 40, "Al 3p": 35, "Pd 4d": 6, "La 4f": 4, "Zn 3d": 1, "the rest": 15}, "states_at_the_fermi_level_per_eV_per_atom_of_its_element": {"La 5d": 0.82, "La 4f": 0.073, "Pd 4d": 0.23, "Zn 3d": 0.014, "Al 3p": 0.35}}, "structure": {"cell": {"a": 4.318, "c": 10.66}, "sites": [["La", "2g", 0, 0.5, 0.2473], ["Pd", "1a", 0, 0, 0], ["Zn", "1b", 0.5, 0.5, 0], ["Zn", "2g", 0, 0.5, 0.6373], ["Al", "1c", 0.5, 0.5, 0.5], ["Al", "1d", 0, 0, 0.5], ["Al", "2g", 0, 0.5, 0.8767]], "relaxed_in": "r²SCAN", "starting_structure": "a calculated one from the Alexandria database"}, "ground_state": {"method": "r²SCAN", "program": "our DFT code", "energy_above_hull_meV_per_atom": 36, "magnetic_order": "none"}, "notes_on_the_results": {"notes": ["Within 1.5 eV of the Fermi level the density of states, per eV and atom and averaged over about 0.1 eV, is highest (0.65) at −0.35 eV. It stays above half of that from −2.58 to +0.53 eV, which reaches beyond those 1.5 eV. Within 1.5 eV of the Fermi level it is lowest (0.14) at +1.25 eV."]}, "run_times": {"this_property": ["Our DFT code, r²SCAN single point with density of states (10 atoms, 256 k-points, 1,575-point k-mesh for the density of states): 24 s on 16 vCPUs (AMD EPYC)."]}}